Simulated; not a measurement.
{"material": "C2/m CuAl(001) on Pm-3m PaIr₃(100)", "family": "joints between two conductors", "design": {"substrate": "PaIr3", "film": "CuAl", "fit": 1}, "method": "One abrupt interface between two stoichiometric slabs in vacuum, at 0 K, with the film strained to the substrate. Indices are on the axes of each space group's standard setting. Each crystal was relaxed beforehand in r²SCAN+rVV10 in VASP. The learned potential PET-MAD ranked its faces and endings, and with D3 chose the arrangement, and but for magnetic metals and some other magnets set the film's thinning and inner displacements and each slab's far face, which DFT holds as they are. r²SCAN+rVV10 in our DFT code (PAW, 480 eV, dipole correction) relaxed up to 6 Å on each side of the interface, and the same atoms of each slab alone, for up to three pairs of endings. The values are those of the pair with the highest work of separation less the cost of its two cuts, which is the potential's less what the bare slabs gain in DFT.", "check_against_measurements": {"summary": "The works were compared with published values for 30 pairs. The 6 pairs of solid elements, whose values rest on estimated surface energies, were 0.27 J/m² off (root mean square), but the 24 of a metal on a carbide, nitride or boride, mostly measured as liquid drops and then raised by 28% (the median by which the solid metals' calculated surface energies exceed their liquids' measured surface tensions), were 1.3 J/m² too high on average, and their differences hardly beat predicting none (1.15 against 1.26 J/m²). The work functions of 41 faces, nearly all of elements, were 0.31 eV off, and 0.11 eV too low on average. Works between other compounds, and the distance, are unchecked. About a fifth of the library was added after this comparison: most of its magnets, ordered alloys and semimetals, every crystal of over 24 atoms, and those with Pr, Nd or a noble gas.", "properties": {"work of separation": {"bar": "missed, with an error in a change of 1.18 J/m², against a bar of 0.45 and 1.44 for predicting no change", "least_change_taken_as_resolved": "1.45 J/m²"}, "contact potential": {"bar": "missed, with an error in a change of 0.41 eV, against a bar of 0.30 and 0.82 for predicting no change", "least_change_taken_as_resolved": "0.45 eV"}}}, "warnings": ["Nothing tests how far the two crystals would react in time, or whether this interface could be grown. Other faces, endings or oxygen contents can give very different values."], "substrate": {"formula": "PaIr3", "space_group": "Pm-3m", "lattice_lengths_A": [4.049, 4.049, 4.049], "face": "(100)", "cells_in_the_ending": 1, "outer_planes_before_relaxing": "Ir₂, PaIr at 2.0 Å", "on_the_relaxed_bare_face": "each element's outermost atom lies at a depth of 0.0 Å for Ir and 1.8 Å for Pa", "bare_work_function_eV": 5.15}, "film": {"formula": "CuAl", "space_group": "C2/m", "lattice_lengths_A": [11.932, 4.062, 6.834], "face": "(001)", "cells_in_the_ending": 1, "outer_planes_before_relaxing": "CuAl₂, Cu₂ at 1.3 Å, Al₂ at 2.7 Å", "on_the_relaxed_bare_face": "each element's outermost atom lies at a depth of 0.0 Å for Al and 0.0 Å for Cu", "note": "The lattice lengths are the unstrained crystal's, and the bare levels the strained film's.", "bare_work_function_eV": 4.04}, "fit": "2 cells of CuAl(001) on 3 of PaIr₃(100), with [010] along [010], in 49.2 Å² and 96 atoms; the film is strained by +1.8% and −0.3% in the plane and −0.6% along its normal", "values": {"work_of_separation_J_per_m2": 5.59, "shortest_distance_across_A": 2.45, "contact_potential_eV": -1.11}, "standard_errors": {}, "definitions": {"work_of_separation_J_per_m2": "The energy to part the interface into two relaxed slabs, with the film still strained.", "shortest_distance_across_A": "The shortest distance between an atom of the substrate and one of the film.", "contact_potential_eV": "The film's work function less the substrate's, on the bare faces that join."}, "search": ["the learned potential PET-MAD, with D3's dispersion, relaxed 72 placings of 9 pairs of endings, and has a work of separation of 5.98 J/m² for this one", "PaIr₃ ends, before relaxing and in one cell of its face, in Ir₂, PaIr at 2.0 Å", "CuAl ends, before relaxing and in one cell of its face, in CuAl₂, Cu₂ at 1.3 Å, Al₂ at 2.7 Å"], "other_endings": ["in the same DFT with CuAl ending in Cu₂, Al₂ at 1.4 Å, Al at 1.7 Å, Cu₂ at 3.0 Å, which ranks 1.15 J/m² behind: contact potential −0.67 eV and work of separation 4.42 J/m², with a bare work function of 4.48 eV for CuAl and Cu–Ir nearest across (its joined cell's furthest atom, of Cu, moved 0.27 Å)", "in the same DFT with CuAl ending in Cu₂, CuAl₂ at 1.3 Å, Cu₂ at 2.7 Å, which ranks 1.39 J/m² behind: contact potential −0.35 eV and work of separation 4.32 J/m², with a bare work function of 4.80 eV for CuAl and Cu–Ir nearest across (its joined cell's furthest atom, of Cu, moved 0.18 Å)"], "bonding": "shortest distance across 2.45 Å (Al–Ir, the film's atom first); contacts within 1.17 times their covalent radii and 0.7 Å of both atoms' shortest: Al–Ir 32.5 per nm² at 2.45–2.65 Å, Cu–Ir 24.4 per nm² at 2.63–3.01 Å", "structure": {"cell_A": [[4.049, 0.0, 0.0], [0.0, 12.148, 0.0], [0.0, 0.0, 40.32]], "symbols": "Pa Ir Ir Ir Pa Ir Ir Ir Pa Ir Ir Ir Pa Ir Ir Ir Pa Ir Ir Ir Pa Ir Ir Ir Pa Ir Ir Ir Pa Ir Ir Ir Pa Ir Ir Ir Cu Cu Al Al Al Cu Cu Al Cu Al Cu Cu Al Al Al Cu Cu Al Cu Al Cu Cu Al Al Al Cu Cu Al Cu Al Cu Cu Al Al Al Cu Cu Al Cu Al Cu Cu Al Al Al Cu Cu Al Cu Al Cu Cu Al Al Al Cu Cu Al Cu Al", "substrate_atoms": 36, "positions_from_the_learned_potential_A": [[0.0, 12.14, 6.61], [2.03, 2.02, 6.79], [0.0, 2.02, 8.71], [2.03, 12.14, 8.71], [4.04, 12.14, 10.76], [2.02, 2.02, 10.75], [4.05, 2.03, 12.78], [2.02, 0.01, 12.78], [4.05, 12.14, 14.84], [2.03, 2.03, 14.82], [0.01, 2.03, 16.8], [2.03, 0.02, 16.93], [0.0, 4.04, 6.61], [2.03, 6.07, 6.79], [0.0, 6.07, 8.71], [2.03, 4.05, 8.71], [4.04, 4.04, 10.76], [2.02, 6.07, 10.75], [0.0, 6.08, 12.79], [2.02, 4.04, 12.78], [4.05, 4.06, 14.83], [2.03, 6.04, 14.84], [0.0, 6.09, 16.94], [2.03, 4.04, 16.91], [0.0, 8.09, 6.61], [2.03, 10.12, 6.79], [0.0, 10.12, 8.71], [2.03, 8.1, 8.71], [4.04, 8.09, 10.76], [2.02, 10.12, 10.75], [0.0, 10.12, 12.79], [2.02, 8.1, 12.8], [4.05, 8.1, 14.84], [2.03, 10.17, 14.84], [0.0, 10.13, 16.91], [2.03, 8.1, 16.8], [0.01, 5.58, 33.71], [2.03, 3.96, 33.64], [0.01, 7.87, 32.63], [2.03, 6.02, 32.53], [0.01, 3.72, 32.18], [2.03, 7.72, 30.89], [0.01, 6.08, 30.87], [2.04, 2.42, 29.67], [0.01, 3.86, 29.62], [2.04, 5.31, 29.61], [2.03, 7.69, 28.38], [0.01, 6.06, 28.29], [0.01, 3.91, 27.08], [0.01, 7.96, 26.85], [2.04, 5.93, 26.62], [2.03, 3.79, 25.41], [0.01, 2.16, 25.32], [0.01, 4.53, 24.09], [2.04, 5.97, 24.06], [0.01, 7.42, 24.03], [2.03, 3.75, 22.79], [0.01, 2.1, 22.76], [2.03, 6.07, 21.51], [0.01, 3.98, 21.3], [0.01, 8.03, 21.1], [0.01, 5.94, 19.9], [2.03, 4.19, 19.91], [2.03, 6.22, 18.41], [0.0, 8.12, 18.63], [0.0, 3.89, 18.4], [2.03, 11.66, 33.71], [0.01, 10.04, 33.64], [2.03, 1.8, 32.63], [0.01, 12.09, 32.53], [2.03, 9.8, 32.18], [0.01, 1.65, 30.89], [2.03, 0.01, 30.87], [0.01, 8.5, 29.67], [2.03, 9.94, 29.62], [0.01, 11.38, 29.61], [0.01, 1.61, 28.38], [2.04, 12.13, 28.29], [2.03, 9.98, 27.08], [2.04, 1.89, 26.85], [0.01, 12.01, 26.62], [0.01, 9.86, 25.41], [2.04, 8.23, 25.32], [2.03, 10.6, 24.09], [0.01, 12.05, 24.06], [2.04, 1.34, 24.03], [0.01, 9.82, 22.78], [2.03, 8.17, 22.75], [0.01, 12.14, 21.53], [2.03, 10.04, 21.27], [2.03, 1.95, 21.1], [2.03, 12.02, 19.9], [0.01, 10.28, 19.9], [0.0, 0.18, 18.41], [2.03, 2.04, 18.59], [2.03, 10.0, 18.38]], "relaxed_positions_A": [[0.0, 12.14, 6.61], [2.03, 2.02, 6.79], [0.0, 2.02, 8.71], [2.03, 12.14, 8.71], [4.04, 12.14, 10.76], [2.02, 2.02, 10.75], [4.05, 2.02, 12.77], [2.02, 0.0, 12.77], [4.05, 12.14, 14.8], [2.02, 2.02, 14.8], [-0.0, 2.02, 16.75], [2.02, 0.01, 16.87], [0.0, 4.04, 6.61], [2.03, 6.07, 6.79], [0.0, 6.07, 8.71], [2.03, 4.05, 8.71], [4.04, 4.04, 10.76], [2.02, 6.07, 10.75], [-0.0, 6.07, 12.77], [2.02, 4.04, 12.76], [4.05, 4.06, 14.8], [2.02, 6.06, 14.81], [-0.0, 6.07, 16.88], [2.02, 4.04, 16.83], [0.0, 8.09, 6.61], [2.03, 10.12, 6.79], [0.0, 10.12, 8.71], [2.03, 8.1, 8.71], [4.04, 8.09, 10.76], [2.02, 10.12, 10.75], [-0.0, 10.13, 12.77], [2.02, 8.1, 12.78], [4.05, 8.1, 14.82], [2.02, 10.14, 14.82], [-0.0, 10.12, 16.86], [2.02, 8.1, 16.76], [-0.0, 5.59, 33.72], [2.02, 3.97, 33.65], [-0.0, 7.88, 32.64], [2.03, 6.02, 32.54], [-0.0, 3.73, 32.19], [2.02, 7.72, 30.9], [0.0, 6.09, 30.88], [2.03, 2.43, 29.68], [-0.0, 3.87, 29.63], [2.03, 5.31, 29.62], [2.03, 7.69, 28.39], [0.0, 6.06, 28.3], [-0.0, 3.91, 27.09], [0.0, 7.96, 26.86], [2.03, 5.94, 26.62], [2.02, 3.79, 25.42], [0.0, 2.16, 25.33], [0.0, 4.53, 24.1], [2.03, 5.98, 24.07], [0.0, 7.42, 24.04], [2.02, 3.76, 22.8], [0.0, 2.09, 22.75], [2.02, 6.06, 21.46], [-0.0, 3.96, 21.26], [0.0, 8.02, 21.1], [-0.0, 5.92, 19.86], [2.02, 4.18, 19.84], [2.02, 6.19, 18.35], [-0.0, 8.1, 18.58], [-0.0, 3.9, 18.33], [2.02, 11.66, 33.72], [-0.0, 10.04, 33.65], [2.02, 1.8, 32.64], [0.0, 12.1, 32.54], [2.02, 9.8, 32.19], [-0.0, 1.65, 30.9], [2.02, 0.01, 30.88], [0.0, 8.5, 29.68], [2.02, 9.94, 29.63], [0.0, 11.39, 29.62], [0.0, 1.62, 28.39], [2.03, 12.13, 28.3], [2.02, 9.99, 27.09], [2.03, 1.89, 26.86], [0.0, 12.01, 26.62], [-0.0, 9.87, 25.42], [2.03, 8.24, 25.33], [2.02, 10.61, 24.1], [0.0, 12.05, 24.07], [2.03, 1.35, 24.04], [0.0, 9.84, 22.79], [2.03, 8.16, 22.74], [-0.0, 12.15, 21.49], [2.02, 10.03, 21.25], [2.02, 1.95, 21.09], [2.02, 12.02, 19.86], [-0.0, 10.27, 19.85], [-0.0, 0.17, 18.35], [2.02, 2.04, 18.55], [2.02, 10.0, 18.34]], "largest_force_eV_per_A": 0.012}, "run_times": ["structure search with the learned potential PET-MAD and D3 (96 atoms): 248 s on 16 vCPUs (AMD EPYC).", "r²SCAN+rVV10 relaxation of a slab in our DFT code, 4 runs (36 to 96 atoms): 133 to 942 s each on 16 vCPUs (AMD EPYC).", "r²SCAN+rVV10 single point of a slab in our DFT code, 4 runs (36 to 96 atoms): 182 to 1,771 s each on 16 vCPUs (AMD EPYC).", "r²SCAN+rVV10 relaxation of a slab in our DFT code, 3 runs (60 atoms): 42 to 153 s each on 16 vCPUs (AMD EPYC).", "r²SCAN+rVV10 single point of a slab in our DFT code, 3 runs (60 atoms): 71 to 95 s each on 16 vCPUs (AMD EPYC)."]}